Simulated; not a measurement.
{"formula": "Zr4Fe3Ru", "space_group": "P4/mmm", "property": "relaxed structure and formation energy", "method": {"name": "r²SCAN", "program": "dft", "known_error": "On magnetic metals in our tests, it missed measured formation enthalpies by 0.08 eV per atom and volumes by 2% on average. Its competing phases and elements may have used any of our builds. Put on one zero, their energies agreed within 0.13 meV per atom in nine of ten, but about one magnetic run in fifty ended in another state."}, "notes": ["A learned potential took the relaxation's first steps, and DFT finished it. No distortion of lower symmetry was looked for, except any that an order of spins or orbitals brings, so the crystal may be unstable against one.", "The hull is built from a list of measured and predicted phases of these elements, in the same method. Most of those were relaxed by a learned potential and then loosely by DFT, which in a few left the potential's cell as it was.", "In our tests the cohesive energies of 22 transition metals missed by 0.4 eV per atom on average, and a compound carries its elements' errors in proportion.", "The states at the Fermi level are averaged over about 0.1 eV.", "A label such as Zr1 counts that element's sites, in the structure's order.", "The formation energy is relative to ω-Zr (lower in r²SCAN than its usual form), ferromagnetic bcc Fe and hcp Ru.", "Our list of phases has no other structure of this formula, so none was compared.", "r²SCAN puts the magnetic metals Cr, Fe and Co too low in energy beside many of their compounds, so one that has been made can seem unstable, most of all where that element is among its competing phases. In our tests, the formation energies of CoSb, Co₂P, Zr₂Co, HfCo₂, FeGe, FeSi and Cr₃Si lay about 0.1 to 0.2 eV per atom above measured ones, but those of Pt's alloys with Cr or Fe (CrPt₃, FePt, FePt₃ and Fe₃Pt) lay about as far below.", "r²SCAN can give a metal moments that are too large, or that the real one lacks, and can choose the wrong order."], "values": {"formation_energy_eV_per_atom": -0.204, "energy_above_hull_meV_per_atom": 88, "cohesive_energy_eV_per_atom": 5.59, "band_gap_eV": 0.0, "states_at_fermi_level_per_eV_per_atom": 0.31, "unenhanced_sommerfeld_coefficient_mJ_per_K2_per_mol_of_atoms": 0.74, "density_g_per_cm3": 7.98, "volume_Å3_per_atom": 16.48, "magnetic_order": "antiferromagnetic", "kind_of_order_is_decided_in_this_method": true, "net_moment_μB_per_formula_unit": 0.0, "dimensions_of_bonding": 3, "is_polar": false, "nearest_neighbours_Å": {"Zr–Fe": 2.76, "Zr–Ru": 2.81}, "neighbours": {"Zr1": "8 Fe at 2.77 Å and 6 Zr (2 at 3.14 and 4 at 3.22 Å)", "Zr2": "4 Fe at 2.76 Å, 4 Ru at 2.81 Å and 6 Zr (1 at 3.14, 4 at 3.22 and 1 at 3.29 Å)", "Fe1": "8 Zr at 2.77 Å and 6 Fe (2 at 3.15 and 4 at 3.22 Å)", "Fe2": "8 Zr (4 at 2.76 and 4 at 2.77 Å), 5 Fe (1 at 3.15 and 4 at 3.22 Å) and 1 Ru at 3.20 Å", "Ru": "8 Zr at 2.81 Å, 2 Fe at 3.20 Å and 4 Ru at 3.22 Å"}, "lowest_mixture_of_other_formulas": [{"formula": "ZrFe2", "space_group": "Fd-3m", "share_of_atoms": 0.562, "formation_energy_eV_per_atom": -0.199, "structure_is_from": "the Materials Project"}, {"formula": "ZrRu", "space_group": "Pm-3m", "share_of_atoms": 0.25, "formation_energy_eV_per_atom": -0.72, "structure_is_from": "the Materials Project"}, {"formula": "Zr", "share_of_atoms": 0.188}], "energy_above_that_mixture_meV_per_atom": 88}, "structure": {"cell": {"a": 3.22, "c": 12.712}, "sites": [["Zr", "2g", 0, 0, 0.1236], ["Zr", "2g", 0, 0, 0.3705], ["Fe", "1c", 0.5, 0.5, 0], ["Fe", "2h", 0.5, 0.5, 0.2479], ["Ru", "1d", 0.5, 0.5, 0.5]], "relaxed_in": "r²SCAN", "before_relaxation": {"source": "a calculated one from the Alexandria database", "space_group": "P4/mmm", "cell": {"a": 3.216, "c": 12.734}, "sites": [["Zr", "2g", 0, 0, 0.123], ["Zr", "2g", 0, 0, 0.3693], ["Fe", "1c", 0.5, 0.5, 0], ["Fe", "2h", 0.5, 0.5, 0.2472], ["Ru", "1d", 0.5, 0.5, 0.5]]}}, "run_times": {"relaxation_and_ground_state": ["The learned potential PET-OMat, first guess at the structure, which DFT may not use (8 atoms): 15 s on 4 vCPUs (AMD EPYC).", "r²SCAN single point, 6 runs (8 atoms, spin-polarised): from 20 s (64 k-points) to 3.6 min (324 k-points, light settings) on 4 vCPUs (AMD EPYC), summing to 6.5 min.", "r²SCAN single point, 2 runs (16 atoms, spin-polarised, light settings): 88 s (216 k-points) and 95 s (200 k-points) on 16 vCPUs (AMD EPYC).", "r²SCAN relaxation, 4 runs (spin-polarised): from 15 s (8 atoms, 256 k-points, 6 steps) to 32 s (16 atoms, 128 k-points, 6 steps) on 16 vCPUs (AMD EPYC), summing to 1.7 min.", "r²SCAN single point, 16 runs: from 10 s (8 atoms, 324 k-points, light settings) to 49 s (16 atoms, 128 k-points, spin-polarised, light settings) on 4 vCPUs (AMD EPYC), summing to 7.1 min.", "r²SCAN single point, 11 runs (spin-polarised): from 13 s (16 atoms, 216 k-points, light settings) to 45 s (32 atoms, 108 k-points, light settings) on 16 vCPUs (AMD EPYC), summing to 4.2 min.", "r²SCAN single point with band energies (16 atoms, 338 k-points, bands at 102 k-points, spin-polarised): 39 s on 16 vCPUs (AMD EPYC).", "Together these used 3.5 vCPU-hours."]}}